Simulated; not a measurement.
{"formula": "Ca3Al2Sn2", "space_group": "Immm", "property": "Bader charges", "method": {"name": "r²SCAN, with Bader's analysis of the density", "program": "our DFT code", "known_error": "In our tests on over 100 crystals, our DFT code's and VASP's mean charges of an element differed by 0.01 e in the median, and by about 0.3 e at most, in perchlorates, where our DFT code's match a calculation with all the electrons."}, "notes": ["A Bader charge is not an oxidation state: in a salt it's usually smaller, and in an alloy it also counts how the atoms share the space.", "Our own script averages the atoms' charges, and gives any maximum of the density on a bond between two like atoms of a non-metal or metalloid to those atoms.", "Electrons between the atoms, as in an electride, count as an atom's unless the density has a maximum there.", "The values leave out spin–orbit coupling."], "caution": "Some of these results are doubtful; see the notes after them.", "structure": {"cell": {"a": 4.375, "b": 4.692, "c": 19.216}, "sites": [["Ca", "2a", 0, 0, 0], ["Ca", "4j", 0.5, 0, 0.1832], ["Al", "4i", 0, 0, 0.435], ["Sn", "4j", 0.5, 0, 0.3543]], "relaxed_in": "r²SCAN", "starting_structure": "a calculated one from the Alexandria database"}, "values": {"mean_charges_e": {"Ca": 1.38, "Al": null, "Sn": -2.2}, "mean_basin_volumes_Å3": {"Ca": 16.2, "Al": 21.4, "Sn": 50.4}, "electrons_outside_the_atoms_per_formula_unit": null}, "ground_state": {"method": "r²SCAN", "program": "our DFT code", "energy_above_hull_meV_per_atom": 10, "magnetic_order": "none"}, "notes_on_the_results": {"notes": ["The density has maxima away from the nuclei, whose 0.67 electrons per formula unit belong to no atom.", "Some are so faint that a small change of the density could remove them. Al has +0.47 e with them and about +0.13 without, so its charge is not settled.", "The basins leave out 3% of the cell, where the density is under 0.001 electrons per bohr³ or belongs to no atom."]}, "run_times": {"this_property": ["Our DFT code, r²SCAN single point with Bader charges (7 atoms, 512 k-points): 29 s on 4 vCPUs (AMD EPYC)."]}}